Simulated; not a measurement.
{"formula": "Y2CoFeO6", "space_group": "C2/m", "property": "magnetic ground state among collinear orders", "method": {"name": "r²SCAN+U (U = 2.3 eV on Co and 2.5 eV on Fe)", "program": "dft", "known_error": "On oxides and halides with a U in our tests, it told rightly whether a magnet has a net moment or is an antiferromagnet in 158 of 184, missed measured ordered moments by 0.3 μB on average, and gave an order to 10 of 11 that really have none. Its competing phases and elements may have used any of our builds. Put on one zero, their energies agreed within 0.13 meV per atom in nine of ten, but about one magnetic run in fifty ended in another state."}, "notes": ["The moments are spins alone, and a site's is that within a sphere whose radius is about 0.4 of its atom's shortest bond.", "A label such as O2 counts that element's sites, in the structure's order.", "In our tests on oxides, the gap in r²SCAN with a U missed measured ones by 0.5 eV on average, and was about as often too wide as too narrow."], "caution": "Some of these results are doubtful; see the notes after them.", "structure": {"cell": {"a": 9.249, "b": 5.297, "c": 5.357, "beta": 124.52}, "sites": [["Y", "4i", 0.2523, 0, 0.7722], ["Co", "2a", 0, 0, 0], ["Fe", "2d", 0, 0.5, 0.5], ["O", "4i", 0.2452, 0, 0.3504], ["O", "8j", 0.0604, 0.2468, 0.8158]], "relaxed_in": "r²SCAN+U (U = 2.3 eV on Co and 2.5 eV on Fe)", "starting_structure": "a calculated one from the Alexandria database"}, "values": {"magnetic_order": "ferromagnetic", "kind_of_order_is_decided_in_this_method": true, "net_moment_μB_per_formula_unit": 5.0, "magnetisation_T": 0.54, "site_moments_μB": {"Co": 0.19, "Fe": 3.91, "O2": 0.08, "O1": 0.09}, "list_of_orders_from_another_structure_or_filling": [{"order": "parallel spins", "energy_meV_per_magnetic_atom": 0}, {"order": "spins opposed in 1/6 of the Fe–Fe pairs at 5.27 Å", "energy_meV_per_magnetic_atom": 27}, {"order": "spins opposed in 2/3 of the Fe–Fe pairs at 5.27 Å", "energy_meV_per_magnetic_atom": 39}, {"order": "spins opposed in 1/3 of the Fe–Fe pairs at 5.27 Å", "energy_meV_per_magnetic_atom": 55}, {"order": "spins opposed in all of the Fe–Fe pairs at 5.27 Å", "energy_meV_per_magnetic_atom": 55}]}, "ground_state": {"method": "r²SCAN+U", "program": "dft", "energy_above_hull_meV_per_atom": 49}, "notes_on_the_results": {"notes": ["By their coarse meshes of k-points, the list's energies can be several meV off.", "The runs in the list of orders had another structure, spin state or filling of the orbitals than the ground state, so their energies don't measure the coupling of its spins.", "The crystal's relaxation began in space group R-3 with 10 atoms in the primitive cell, and didn't keep that symmetry.", "Another structure of this formula, one built by analogy with a form of Sm₂CoFeO₆, in space group P2_1/c, lies 33 meV per atom below the crystal.", "The pairs that O bridges at over 140° are Co–O–Fe at 3.77 Å (152 to 153°) and 3.81 Å (147°).", "This is the lowest state found from 11 collinear starts. The list's distances and energies, per Fe, are from rougher runs with fewer k-points, on the structure to which parallel spins first relaxed. With the two compared states relaxed and with the full k-points, the best other state (spins opposed in 2/3 of the pairs at 5.27 Å) lies 24 meV per Fe higher. The list leaves out the state without moments, which lies at +2511.", "Parallel spins end 31 meV per Fe lower from a later start than from their first one, which may come from another structure, other moments or another filling of the orbitals."]}}